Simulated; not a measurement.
{"stack_from_the_bottom_up": "Al3Ti(112) | about 7.5 O atoms per nm² | Al3Ti(112)", "subject": "The electrical resistance and the adhesion of a join that holds foreign atoms, such as an etch, a precursor or the air leaves, as at the floor of a via in a chip's wiring.", "series": ["Conductors on both sides of about 7.5 O atoms per nm² (what changes is the conductor)", "O between two crystals of Al3Ti(112) (what changes is its amount)", "About 7.5 foreign atoms per nm² between two crystals of Al3Ti(112) (what changes is their element)"], "method": {"structure": "Plane-wave PAW r²SCAN in our DFT code, at 0 K, with a smooth cutoff centred on 540 eV and no spin–orbit coupling. The slab has 126 atoms and 82 Å², with vacuum beyond it and a dipole correction. Its crystals share one plane lattice, at which each bulk was relaxed along the normal. Each lead's outer planes keep that bulk's spacing, and the upper ones move as one block. The rest was relaxed with 10 k-points in the plane and 0.2 eV of Gaussian smearing, with spin. The candidate forms were ranked without spin, and only the lowest few were tried with it.", "search": "The learned potentials PET-MAD-XS and PET-MAD proposed forms, in 2,295 relaxations and short anneals. Those varied each crystal's translation and twin, the foreign atoms' places, those of a compound's unlike atoms, and the number of each lead's atoms at its face (by whole formula units), which come from or go to its bulk. The first, independent searches ended 0.00, 0.01, 0.01 and 0.09 J/m² over PET-MAD's lowest, and others went on from their forms, so a lower one may well exist. r²SCAN relaxed 13 forms, and the lowest that kept both leads' crystals whole is given, whose start PET-MAD had put 0.01 J/m² over its own. The faces, their orientation and the repeat were chosen, and the foreign atoms were kept at the join and from forming a gas's molecules, so their loss wasn't tried.", "resistance": "Landauer transmission at zero bias between two semi-infinite perfect crystals, from plane-wave PAW DFT in our DFT code, in r²SCAN, PBEsol and LDA, all on one structure. The junction's potential comes from a slab of 246 atoms, with about 15 Å or more of each crystal, k-points that span 38 Å or more, a Gaussian smearing of 0.1 eV and no search for lower electronic states. Each crystal's potential comes from a bulk run of its own. The plane waves fade out smoothly around 540 eV in r²SCAN, 510 eV in PBEsol and 540 eV in LDA. The conductance per area, G, is averaged over the electrons' energies at 300 K, with the atoms at rest, and is summed over 72 inequivalent k-points in r²SCAN, on a fixed mesh of 14×10. With G₁ and G₂ the perfect crystals' ballistic conductances, the specific resistance is 1/G − (1/G₁ + 1/G₂)/2, a formula that takes the arriving electrons' directions to be randomised. G is both spins' sum, as if they mixed freely in the crystals. 1 fΩ m² is 10⁻¹⁵ Ω m².", "adhesion": "The work of separation is the least that was found for a cut at the join, with the foreign atoms free to take any place on either face, so a fast crack may need more. The leads' atoms only relax after each such move, though that can rebuild a face. None comes from or goes to the bulk on parting, so the faces keep any vacancies of the join. The potentials relaxed 874 partings, and r²SCAN their best 6. Those came from two independent searches, whose works agreed within 0.01 J/m². They tried other places for the foreign atoms only in cuts that ran among them or within about a plane of the nearest, though then from any depth, and only relaxed the other cuts. Each half keeps the stack's plane lattice, and was shaken and relaxed by r²SCAN, with no other search for reconstructions. The energies are single points with 22 k-points and 0.15 eV of smearing, extrapolated to none, each with a search for lower electronic states, which tries other magnetic orders in r²SCAN only. PBEsol and RPBE use r²SCAN's structures, scaled evenly to their own mean volume of the two leads."}, "checks_and_errors": {"resistance": "This method missed its lab check. On sharp joins of 27 pairs of elemental metals, the main method differed from the resistances measured in cold, mostly sputtered multilayers by a factor of 1.8 on average, with 16 too high, and several off by over threefold. A magnet counted by a quarter of the sum of its two spins' resistances. Without the 4 pairs that mix most in those samples the mean factor was 1.6. Where two pairs' measurements differ by over 75%, it ordered them rightly 83% of the time. Through a layer of h-BN it was many orders of magnitude under the one measurement, whose transferred sheet may not have been in clean contact. We found no usable measurement for a conducting liner, a residue or a compound's join. As a second code, SIESTA with TBtrans repeated 88 of our smaller junctions in PBEsol, on the same structures and by the same formula. Of those, 53 had a liner or residue, and 81 were drawn at random. It gave no result on 2 more. It hadn't finished 2 more. Our DFT code's whole resistance differed from SIESTA's by a median 1.9%, and by at most 17%.", "adhesion": "Works of adhesion missed our lab check, on 12 similar pairs, nearly all with Cu. Clean cells at 0 K differed from the measurements, most of which were made hot, by 99% of their size on average (10 too high).", "our_tests_of_these_stacks": "In 12 stacks, longer leads with refined k-points moved the resistance by under 4%, but by 9% through graphene. In eight, denser k-points moved the work by under 1%. The structure is far less sure. Nearly tied forms have differed twofold in resistance. In ten such joins a repeat of 1.6 to 2 times the area, with nearly the same amount, changed the resistance by a median 11% and by up to 33%. It changed the work by a median 11% and by up to 43%, except that the weakest join's doubled. Those changes include any misses of the searches. In 12 drawn at random, a search of twice the effort from another seed ended over 0.01 J/m² lower twice and higher twice, by up to 0.09 J/m² (about 4% of a typical work). ", "limits": "A join with foreign atoms is in the lowest form that was found with the conductors' faces free to rearrange, and not as a process would leave it. Leads of one conductor are aligned or twinned, so their clean join has no ordinary grain boundary and little or no resistance, whereas two conductors' has its own. The repeat is too small for wide islands. Semilocal functionals can make an oxide or a halide conduct too well."}, "layers_in_r²SCAN": {"lower Al3Ti": {"crystal": "D022", "surface_cells": 3, "principal_strains_in_the_plane_percent": [0.0, 0.0], "strain_along_the_normal_percent": 0.0}, "O": {"atoms": {"O": 6}, "atoms_per_nm2": 7.3, "range_of_their_heights_A": 3.67}, "upper Al3Ti": {"crystal": "D022", "surface_cells": 3, "principal_strains_in_the_plane_percent": [0.0, 0.0], "strain_along_the_normal_percent": 0.0, "least_angle_between_its_closest_rows_and_those_of_the_crystal_below_deg": 0, "orientation": "the lower lead's"}, "the_conductor's_atoms_at_the_join_beyond_two_perfect_faces": 0}, "resistance": {"by_method": {"r²SCAN": {"specific_resistance_fOhm_m2": 1.8, "conductance_per_fOhm_m2": 0.2673, "perfect_crystal's_ballistic_conductance_per_fOhm_m2": 0.516, "percent_of_channels_reflected": 48.2, "specific_resistance_by_spin_fOhm_m2": {"up": 3.62, "down": 3.62}, "change_in_the_resistance_on_every_other_k_point_percent": -0.7}, "PBEsol": {"specific_resistance_fOhm_m2": 1.73, "conductance_per_fOhm_m2": 0.2719, "perfect_crystal's_ballistic_conductance_per_fOhm_m2": 0.513, "percent_of_channels_reflected": 47.0, "specific_resistance_by_spin_fOhm_m2": {"up": 3.45, "down": 3.45}, "change_in_the_resistance_on_every_other_k_point_percent": 0.3}, "LDA": {"specific_resistance_fOhm_m2": 1.74, "conductance_per_fOhm_m2": 0.2706, "perfect_crystal's_ballistic_conductance_per_fOhm_m2": 0.512, "percent_of_channels_reflected": 47.2, "specific_resistance_by_spin_fOhm_m2": {"up": 3.48, "down": 3.48}, "change_in_the_resistance_on_every_other_k_point_percent": 0.8}}, "range_across_methods_as_percent_of_their_mean": 4.3, "what_it_adds_to_a_via_of_10_by_10_nm_in_r²SCAN_ohm": 18.0, "spin": "r²SCAN's resistance is with spin, and with moments of up to 0.5 μB at or near the join. Without spin the same structure has 1.69 fΩ m² (6% less). PBEsol and LDA lost those moments, which may be an artefact of r²SCAN, so the value without spin is the one to compare across methods.", "r²SCAN_without_spin": {"specific_resistance_fOhm_m2": 1.69, "conductance_per_fOhm_m2": 0.2757, "perfect_crystal's_ballistic_conductance_per_fOhm_m2": 0.516, "percent_of_channels_reflected": 46.5, "change_in_the_resistance_on_every_other_k_point_percent": -0.6}}, "adhesion": {"the weakest cut": {"work_of_separation_J_m2": {"r²SCAN": 1.67, "PBEsol": 1.78, "RPBE": 1.17}, "O_atoms_on_each_half": {"lower": 3, "upper": 3}, "outer_layers_of_each_relaxed_half_ending_at_its_face": {"lower": "9 Al + 3 Ti / 9 Al + 3 Ti / 3 O", "upper": "9 Al + 3 Ti / 9 Al + 3 Ti / 3 O"}, "work_functions_of_the_parted_faces_in_r²SCAN_eV": {"lower half": 4.21, "upper half": 4.4}}}, "other_low_forms": [{"r²SCAN_energy_over_the_given_form_J_m2": 0.027, "r²SCAN_specific_resistance_fOhm_m2": 2.11}, {"r²SCAN_energy_over_the_given_form_J_m2": 0.034, "r²SCAN_specific_resistance_fOhm_m2": 1.98}], "with_copper_for_comparison": {"Cu(111) | about 7.5 O atoms per nm² | Cu(111)": {"specific_resistance_fOhm_m2": {"r²SCAN": 1.27, "PBEsol": 1.19, "LAK": 1.32}, "work_of_separation_J_m2": {"r²SCAN": 1.55, "PBEsol": 1.49, "RPBE": 0.67}}}, "bonds_and_charges_in_r²SCAN": {"O": {"its_atoms": {"O": {"atoms": 6, "mean_hirshfeld_moment_muB": 0.0}}, "their_neighbours": {"O-O": {"shortest_A": 2.53}, "O-Al": {"shortest_A": 1.79, "within_2.24_A": {"for_each_atom": 2.7, "mean_A": 1.83}}, "O-Ti": {"shortest_A": 1.96, "within_2.53_A": {"for_each_atom": 1.3, "mean_A": 2.05}}}, "the_leads'_atoms_within_its_range_of_heights": {"Al": {"atoms": 18, "mean_hirshfeld_moment_muB": 0.0}, "Ti": {"atoms": 6, "mean_hirshfeld_moment_muB": 0.0}}, "the_leads'_atoms_that_it_touches_beyond_that_range": {"Al": {"atoms": 2, "mean_hirshfeld_moment_muB": 0.0}}}, "the leads' deeper relaxed planes": {"lower Al3Ti": {"Al": {"atoms": 17, "mean_hirshfeld_moment_muB": 0.0}, "Ti": {"atoms": 6, "mean_hirshfeld_moment_muB": -0.01}}, "upper Al3Ti": {"Ti": {"atoms": 6, "mean_hirshfeld_moment_muB": 0.01}, "Al": {"atoms": 17, "mean_hirshfeld_moment_muB": 0.0}}}}, "notes": ["From the bottom up, the repeat's layers of atoms around the O are 9 Al + 3 Ti / 9 Al + 3 Ti / 9 Al + 3 O + 3 Ti (over 1.5 Å) / 9 Al + 3 O + 3 Ti (over 1.5 Å) / 9 Al + 3 Ti / 9 Al + 3 Ti, with 2.3, 2.4, 2.5, 2.4 and 2.3 Å between their mean heights. The plane there that the fewest bonds between the leads' atoms cross has 46% as many as in the lower crystal, counting a bond as fading from 2.79 to 3.11 Å.", "In PBEsol and LDA: some or all of the moments that the run started with faded.", "The largest moment between the leads is 0.5 μB in r²SCAN, 0.0 μB in PBEsol and 0.0 μB in LDA.", "r²SCAN found moments of up to 0.7 μB in the stack, 0.7 μB in the lower half and 0.7 μB in the upper half, counting the slab's far faces. The other methods' single points lost them, so those moments may be an artefact of r²SCAN."], "structure": {"about": "The relaxed slab. Its first 24 atoms and its next 24 are perfect crystal, which the lower and the upper lead continue.", "cell_A": [[7.4091, 0.0, 0.0], [-2.9722, 11.0895, 0.0], [0.0, 0.0, 34.0]], "atoms_A": [["Al", 5.18, 0.403, 8.786], ["Al", 1.72, 4.099, 8.786], ["Al", -1.741, 7.796, 8.786], ["Al", 0.233, 9.644, 8.786], ["Al", -0.255, 2.251, 8.786], ["Al", 3.694, 5.947, 8.786], ["Al", 2.463, 1.327, 8.786], ["Al", -0.998, 5.023, 8.786], ["Al", 2.951, 8.72, 8.786], ["Ti", -2.484, 10.568, 8.786], ["Ti", 4.437, 3.175, 8.786], ["Ti", 0.976, 6.871, 8.786], ["Al", 1.221, 8.589, 6.5], ["Al", 0.732, 1.196, 6.5], ["Al", 4.681, 4.893, 6.5], ["Al", -0.754, 6.741, 6.5], ["Al", 3.195, 10.438, 6.5], ["Al", 2.707, 3.045, 6.5], ["Al", -1.497, 9.513, 6.5], ["Al", 5.424, 2.12, 6.5], ["Al", 1.964, 5.817, 6.5], ["Ti", 3.938, 7.665, 6.5], ["Ti", 3.45, 0.272, 6.5], ["Ti", -0.011, 3.969, 6.5], ["Ti", -1.19, 4.739, 25.166], ["Ti", 2.759, 8.435, 25.166], ["Ti", 2.27, 1.042, 25.166], ["Al", 0.784, 6.587, 25.166], ["Al", -2.676, 10.284, 25.166], ["Al", 4.245, 2.891, 25.166], ["Al", 1.527, 3.815, 25.166], ["Al", -1.933, 7.511, 25.166], ["Al", 4.988, 0.118, 25.166], ["Al", 3.502, 5.663, 25.166], ["Al", 0.041, 9.36, 25.166], ["Al", -0.447, 1.967, 25.166], ["Ti", -0.203, 7.642, 27.453], ["Ti", 6.718, 0.249, 27.453], ["Ti", 3.258, 3.945, 27.453], ["Al", 1.772, 9.49, 27.453], ["Al", 1.283, 2.097, 27.453], ["Al", 5.232, 5.793, 27.453], ["Al", 2.515, 6.718, 27.453], ["Al", -0.946, 10.414, 27.453], ["Al", 5.975, 3.021, 27.453], ["Al", 4.489, 8.566, 27.453], ["Al", 4.001, 1.173, 27.453], ["Al", 0.54, 4.869, 27.453], ["Al", 0.731, 9.202, 15.765], ["Al", 0.301, 1.67, 15.713], ["Al", 4.059, 5.684, 15.645], ["Al", -1.247, 7.462, 15.677], ["Al", 2.685, 10.96, 15.77], ["Al", 2.182, 3.599, 15.474], ["Al", -2.026, 10.088, 15.773], ["Al", 5.204, 2.676, 15.394], ["Al", 1.51, 6.608, 15.612], ["Ti", 3.481, 8.274, 15.737], ["Ti", 2.942, 0.832, 15.89], ["Ti", -0.206, 4.736, 15.797], ["Al", -0.219, 6.302, 13.352], ["Al", 3.701, 9.928, 13.414], ["Al", 3.217, 2.51, 13.23], ["Al", 5.154, 4.352, 13.276], ["Al", 1.714, 8.139, 13.384], ["Al", 1.239, 0.675, 13.397], ["Al", 4.399, 7.227, 13.346], ["Al", 0.951, 10.874, 13.441], ["Al", 0.434, 3.403, 13.34], ["Ti", 2.416, 5.292, 13.38], ["Ti", -0.994, 9.04, 13.42], ["Ti", 5.945, 1.495, 13.256], ["Al", 6.174, 3.294, 11.049], ["Al", 2.696, 7.021, 11.081], ["Al", -0.743, 10.698, 11.098], ["Al", 4.194, 1.444, 11.039], ["Al", 0.721, 5.153, 11.081], ["Al", 4.681, 8.854, 11.083], ["Al", 3.416, 4.253, 11.044], ["Al", -0.018, 7.947, 11.086], ["Al", 6.931, 0.507, 11.047], ["Ti", 1.468, 2.37, 11.077], ["Ti", 5.424, 6.076, 11.128], ["Ti", 1.966, 9.789, 11.118], ["Ti", 0.304, 7.082, 18.063], ["Ti", 4.202, 10.73, 18.215], ["Ti", 3.452, 3.178, 18.156], ["Al", 2.301, 8.915, 18.18], ["Al", 1.736, 1.306, 18.341], ["Al", 5.451, 5.238, 18.559], ["Al", 2.945, 6.244, 18.239], ["Al", -0.456, 9.801, 18.187], ["Al", 6.596, 2.229, 18.307], ["Al", 4.998, 8.044, 18.183], ["Al", 4.494, 0.452, 18.276], ["Al", 1.064, 4.315, 18.478], ["Ti", 1.268, 9.963, 20.533], ["Ti", 0.831, 2.621, 20.573], ["Ti", 4.71, 6.419, 20.696], ["Al", 6.257, 0.687, 20.607], ["Al", 2.812, 4.511, 20.613], ["Al", -0.677, 8.129, 20.512], ["Al", 3.982, 9.075, 20.539], ["Al", 3.466, 1.612, 20.6], ["Al", 0.029, 5.404, 20.723], ["Al", -1.44, 10.864, 20.569], ["Al", 5.502, 3.561, 20.676], ["Al", 2.007, 7.239, 20.556], ["Ti", 5.232, 1.838, 22.824], ["Ti", 1.779, 5.544, 22.875], ["Ti", -1.691, 9.215, 22.835], ["Al", -0.169, 3.661, 22.909], ["Al", 3.725, 7.407, 22.906], ["Al", 0.292, 11.056, 22.866], ["Al", 0.55, 0.893, 22.872], ["Al", 4.482, 4.62, 22.904], ["Al", 1.018, 8.306, 22.855], ["Al", 2.526, 2.761, 22.872], ["Al", -0.947, 6.47, 22.914], ["Al", 3.003, 10.149, 22.87], ["O", 5.33, 3.413, 18.813], ["O", 5.325, 4.5, 15.139], ["O", -0.394, 5.134, 17.703], ["O", 4.091, 5.064, 17.356], ["O", 6.564, 2.85, 16.596], ["O", 3.64, 2.78, 16.25]]}, "run_times": ["r²SCAN relaxation of a bulk crystal, in our DFT code (4 atoms): 20 s on 16 vCPUs (AMD EPYC).", "r²SCAN relaxation of the bulk crystals on their common plane lattice, in our DFT code (4 atoms): 36 s on 16 vCPUs (AMD EPYC).", "search for the stack's forms with the learned potentials PET-MAD-XS and PET-MAD, 7 runs (126 atoms): 1,624 to 4,882 s each on 16 vCPUs (AMD EPYC, Intel Xeon).", "r²SCAN relaxation of the stack, in our DFT code, 13 runs (122 to 126 atoms): 223 to 1,430 s each on 16 vCPUs (AMD EPYC, Intel Xeon).", "r²SCAN single point of a strained bulk crystal, in our DFT code (4 atoms): 51 s on 16 vCPUs (AMD EPYC).", "r²SCAN single point, in our DFT code, 6 runs (126 atoms): 102 to 155 s each on one H100.", "r²SCAN relaxation of the stack, in our DFT code, 3 runs (126 atoms): 23 to 36 s each on one H100.", "search for the weakest cut with the learned potentials PET-MAD-XS and PET-MAD, 2 runs (126 atoms): 235 to 324 s each on 16 vCPUs (AMD EPYC).", "r²SCAN relaxation of one of the parted halves, in our DFT code, 12 runs (51 to 75 atoms): 47 to 215 s each on 16 vCPUs (AMD EPYC, Intel Xeon).", "r²SCAN single point, in our DFT code, 2 runs (51 to 75 atoms): 772 to 830 s each on 16 vCPUs (AMD EPYC).", "PBEsol relaxation of a bulk crystal, in our DFT code (4 atoms): 37 s on 16 vCPUs (Intel Xeon).", "PBEsol single point, in our DFT code, 2 runs (51 to 75 atoms): 95 to 173 s each on 16 vCPUs (AMD EPYC).", "RPBE relaxation of a bulk crystal, in our DFT code (4 atoms): 50 s on 16 vCPUs (AMD EPYC).", "RPBE single point, in our DFT code, 2 runs (51 to 75 atoms): 216 to 797 s each on 16 vCPUs (AMD EPYC, Intel Xeon).", "PBEsol single point, in our DFT code (126 atoms): 18 s on one H100.", "RPBE single point, in our DFT code (126 atoms): 23 s on one H100.", "r²SCAN transmission in our DFT code, 4 runs (246 atoms): 95 to 248 s each on one H100.", "PBEsol transmission in our DFT code (246 atoms): 162 s on one H100.", "LDA transmission in our DFT code (246 atoms): 178 s on one H100."]}